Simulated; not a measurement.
{"formula": "La4AuGaN", "space_group": "Cmcm", "property": "electric field gradients and quadrupole couplings", "method": {"name": "r²SCAN", "program": "dft", "known_error": "These runs use's own PAW data, which differ from the ground state's."}, "notes": ["The gradients are for atoms at rest. Vzz is the tensor's principal value of largest size. A coupling is the size of eQVzz/h, for the isotope's tabulated quadrupole moment Q (Stone, IAEA, INDC(NDS)-0833, 2021). A site's number counts its element's sites in the structure's order.", "Spin–orbit coupling is left out, which can move the gradients at and beside Au. In our tests it moved some heavy elements' by next to nothing, and Bi's in Bi₂Se₃ by over half."], "caution": "Some of these results are doubtful; see the notes after them.", "values": {"sites": {"La1": {"Vzz_1e21_V_per_m2": -5.98, "asymmetry": 0.22, "isotope": "139La", "quadrupole_coupling_size_MHz": 29.8, "highest_NQR_line_MHz": 6.36}, "La2": {"Vzz_1e21_V_per_m2": -13.2, "asymmetry": 0.1, "isotope": "139La", "quadrupole_coupling_size_MHz": 66.0, "highest_NQR_line_MHz": 14.1}, "La3": {"Vzz_1e21_V_per_m2": -24.5, "asymmetry": 0.37, "isotope": "139La", "quadrupole_coupling_size_MHz": 122, "highest_NQR_line_MHz": 25.8}, "Au": {"Vzz_1e21_V_per_m2": 40.3, "asymmetry": 0.02, "Vzz_axis": "along b (towards a neighbouring La)", "isotope": "197Au", "quadrupole_coupling_size_MHz": 534, "highest_NQR_line_MHz": 267}, "Ga": {"Vzz_1e21_V_per_m2": 3.55, "asymmetry": 0.15, "isotope": "69Ga", "quadrupole_coupling_size_MHz": 14.7, "highest_NQR_line_MHz": 7.38}, "N": {"Vzz_1e21_V_per_m2": 2.25, "asymmetry": 0.05, "isotope": "14N", "quadrupole_coupling_size_MHz": 1.11, "highest_NQR_line_MHz": 0.849}}}, "structure": {"cell": {"a": 7.186, "b": 15.12, "c": 7.178}, "sites": [["La", "4c", 0, 0.0703, 0.25], ["La", "4c", 0, 0.4231, 0.25], ["La", "8d", 0.25, 0.25, 0], ["Au", "4c", 0, 0.8797, 0.25], ["Ga", "4c", 0, 0.6244, 0.25], ["N", "4c", 0, 0.2574, 0.25]], "relaxed_in": "r²SCAN", "starting_structure": "a calculated one from the Alexandria database"}, "ground_state": {"method": "r²SCAN", "program": "dft", "energy_above_hull_meV_per_atom": 67, "magnetic_order": "none"}, "notes_on_the_results": {"notes": ["By Löwdin's projections in the DFT code, Au's d orbitals hold 9.55 electrons, and dxy + dx²−y² − (dxz + dyz)/2 − dz² is +0.04, with z along the axis of Vzz. These counts move charge from anions to cations, so they compare only between sites with like neighbours, and to about 0.03 electron. A positive imbalance makes Vzz more positive, but uneven p orbitals, which aren't counted, often outweigh it.", "The gradient at Au is less sure than the known error says. Those of linear gold(I) were 11 to 38% too small, and those of square-planar gold(III) up to 1.9 mm/s off, most of all where the measured one is near zero.", "At La1, La2, La3, Ga and N, a coarser mesh of k-points may change the gradient by up to a quarter, or by 0.04 × 10²¹ V/m² where it is small."]}, "run_times": {"this_property": ["r²SCAN single point with electric field gradients (14 atoms, 504 k-points): 82 s on 4 vCPUs (Intel Xeon).", "r²SCAN single point with electric field gradients on a coarser k-mesh as a check (14 atoms, 256 k-points): 2.2 min on 4 vCPUs (Intel Xeon).", "r²SCAN single point (14 atoms, 256 k-points): 16 s on 16 vCPUs (AMD EPYC).", "Together these used 19 vCPU-minutes."]}}